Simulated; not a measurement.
{"formula": "LiNbF6", "space_group": "R-3", "property": "orbital make-up of the electronic states", "method": {"name": "r²SCAN, with Löwdin's projections of the states", "program": "our DFT code", "known_error": "In our tests on 61 crystals, our DFT code and VASP agreed within 0.05 eV on a centre and 1 point on a share nine times in ten, but another choice of orbitals often changes a share by 10 to 60% of itself, and typically moves a centre by 0.1 eV, or by 0.3 for an early metal's d and 0.7 for a metal's p."}, "notes": ["Our DFT code projects the states on free atoms' orbitals, made orthogonal by Löwdin's method, and our own script averages over energy, so counts and shares are approximate.", "A shell's centre is the mean energy of the middle 80% of its filled states, over all its element's atoms, and its marks are the means around their 10% and 90% points. Its count includes its share of the bonds, so a formally empty shell has one too.", "What a shell has below the lowest energy that is counted, as in the 2s bands of N, O and F, is left out, so its count can be short.", "Energies are from the valence-band top, and states are counted down to −12 eV. A shell may have gaps between its marks, so its centre is a mean and needn't be a level. Weight in a distant band can pull a mark far out, and the centre too.", "The shares of the highest filled and the lowest empty state are means over any states that are degenerate with them. Those within 0.3 eV can differ, since a flatter band nearby can outweigh that state.", "The rest of the states lies in shells that aren't named, such as most elements' outer s, or in no orbital, as between the atoms. Most metals' empty p shells aren't projected on, so their neighbours' counts and shares take in part of that weight.", "The remaining notes are on the crystal's structure and ground state.", "The gap of a halide in r²SCAN is typically 25 to 35% too narrow, by our tests."], "values": {"filled_shells": {"Nb 4d": {"electrons_per_atom": 2.2, "centre_eV": -2.74, "lower_mark_eV": -3.6, "upper_mark_eV": -2.0}, "F 2p": {"electrons_per_atom": 5.5, "centre_eV": -1.2, "lower_mark_eV": -3.0, "upper_mark_eV": -0.2}}, "shares_within_0.3_eV_of_the_valence_band_top_percent": {"F 2p": 100}, "shares_within_0.3_eV_of_the_conduction_band_bottom_percent": {"Nb 4d": 71, "F 2p": 24, "the rest": 6}, "shares_of_the_highest_filled_state_percent": {"F 2p": 100}, "shares_of_the_lowest_empty_state_percent": {"Nb 4d": 70, "F 2p": 23, "the rest": 8}}, "structure": {"cell": {"a": 5.203, "c": 13.611}, "sites": [["Li", "3a", 0, 0, 0], ["Nb", "3b", 0, 0, 0.5], ["F", "18f", 0.0091, 0.4027, 0.2475]], "relaxed_in": "r²SCAN", "starting_structure": "a calculated one from the Materials Project"}, "ground_state": {"method": "r²SCAN", "program": "our DFT code", "energy_above_hull_meV_per_atom": 0, "magnetic_order": "none"}, "run_times": {"this_property": ["Our DFT code, r²SCAN single point with density of states (8 atoms, 6×6×6 k-mesh, 13×13×13 k-mesh for the density of states): 9 s on 16 vCPUs (AMD EPYC)."]}}